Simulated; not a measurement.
{"formula": "Ba8PdAu2P", "space_group": "P2/m", "property": "plasma frequency and Fermi velocity", "method": {"name": "r²SCAN", "program": "The DFT code and BoltzTraP2 26.3.1", "known_error": "In our tests on 28 metals, its plasma frequencies missed the measured ones by 13% in the median and were mostly too high, most of all in the magnets Fe and FeSn, at 1.7 and 2.6 times the measured."}, "notes": ["BoltzTraP2 interpolated the bands from 2030 irreducible k-points. The sums over the Fermi surface are at 300 K, without spin–orbit coupling. The plasma frequency is Drude's, unscreened. All electrons are taken to have one mean free path λ, which isn't calculated. Correlations that make electrons heavier are left out."], "structure": {"cell": {"a": 7.69, "b": 9.477, "c": 7.836, "beta": 90.41}, "sites": [["Ba", "2m", 0.2773, 0, 0.3129], ["Ba", "2n", 0.2698, 0.5, 0.3067], ["Ba", "4o", 0.2094, 0.2491, 0.8203], ["Pd", "1a", 0, 0, 0], ["Au", "2l", 0.5, 0.2527, 0.5], ["P", "1b", 0, 0.5, 0]], "relaxed_in": "r²SCAN", "starting_structure": "a calculated one from the Alexandria database"}, "values": {"plasma_frequency_eV": 1.52, "rms_fermi_velocity_1e5_m_per_s": 2.41, "resistivity_times_mean_free_path_1e-16_ohm_m2": 54.6, "lowest_plasma_frequency_eV": 1.23, "highest_plasma_frequency_eV": 1.73, "resistivity_times_mean_free_path_along_best_axis_1e-16_ohm_m2": 45.1, "resistivity_times_mean_free_path_along_worst_axis_1e-16_ohm_m2": 77.5}, "ground_state": {"method": "r²SCAN", "program": "dft", "energy_above_hull_meV_per_atom": 26, "magnetic_order": "none"}, "notes_on_the_results": {"notes": ["The plasma frequency is 1.73 eV along [101], 1.56 along [10−1] and 1.23 along b, with a root mean square of 1.52. On their own k-mesh, these sums have 0.72 states per eV and atom at the Fermi level.", "The resistivity times λ is 45.1 × 10⁻¹⁶ Ω m² at 17° from [101], 50.3 at 16° from [10−1] and 77.5 along b, with a harmonic mean of 54.6."]}, "run_times": {"this_property": ["r²SCAN single point with band energies, 10 runs (12 atoms, 90 k-points): from 16 s (bands at 48 k-points) to 84 s (bands at 1,015 k-points) on 16 vCPUs (AMD EPYC), summing to 8.1 min.", "BoltzTraP2, band interpolation and Boltzmann transport, 5 runs (12 atoms): from 2 s (7 bands, 48 irreducible k-points) to 15 s (8 bands, 2,030 irreducible k-points) on 4 vCPUs (AMD EPYC), summing to 24 s.", "Together these used 2.2 vCPU-hours."]}}